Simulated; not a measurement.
{"formula": "Ba2HBr2F", "space_group": "P-4m2", "property": "spin–orbit splittings at the band edges", "method": {"name": "r²SCAN with spin–orbit coupling", "program": "our DFT code", "known_error": "In our tests on 11 semiconductors with no atom heavier than tellurium, r²SCAN's split-off energies were typically 5% under the measured ones (in Carrier and Wei, arXiv:cond-mat/0403409), while its gaps are usually too narrow, and its spin splittings have had only one test against measurement (Sakano et al., arXiv:1205.3005)."}, "notes": ["The bands, and so the gap, were made self-consistent with spin–orbit coupling, with no atom moved.", "The remaining notes are on the crystal's structure and ground state.", "The gap of a halide in r²SCAN+rVV10 is typically 25 to 35% too narrow, by our tests."], "structure": {"cell": {"a": 4.508, "c": 7.333}, "sites": [["Ba", "2g", 0, 0.5, 0.1921], ["H", "1a", 0, 0, 0], ["Br", "2g", 0, 0.5, 0.6541], ["F", "1b", 0.5, 0.5, 0]], "relaxed_in": "r²SCAN+rVV10", "starting_structure": "a calculated one from the Open Quantum Materials Database"}, "values": {"r²SCAN_gap_without_the_coupling_eV": 4.28, "r²SCAN_gap_with_the_coupling_eV": 4.26, "valence_top_at": "Z", "conduction_bottom_at": "Z", "valence_spin_splitting_meV": 0, "valence_spin_splitting_coefficient_α_eV_Å": "under 0.05", "conduction_spin_splitting_meV": 0, "conduction_spin_splitting_coefficient_α_eV_Å": "under 0.05"}, "ground_state": {"method": "r²SCAN+rVV10", "program": "our DFT code", "energy_above_hull_meV_per_atom": 0, "magnetic_order": "none"}, "repeats": [{"of": "a study of the band edges with spin–orbit coupling", "report": ["VASP calculated the crystal again in r²SCAN with spin–orbit coupling, self-consistently and with no atom moved. VASP's levels were taken at the k-points of our DFT code's edges. The bands without the coupling are our DFT code's, and so is the finding of which levels have opposed spins.", "Band gap with the coupling: 4.26 eV, direct, at Z.", "Without the coupling, neither edge is a threefold level that lies clear of the other bands, so no split-off energy is given.", "Spins at the valence edge: the band's two branches lie within 1 meV of each other. Near Z they part by 2αk, with a linear coefficient α of 0.05 eV Å across [0 0 1] and next to nothing along it.", "Spins at the conduction edge: the band's two branches lie within 1 meV of each other. Near Z they have no splitting that is linear in k, or one with a coefficient under 0.05 eV Å. The fit gives about 0.024, which is too small for this tool to resolve."]}], "notes_on_the_results": {"notes": ["Without the coupling, neither edge is a threefold level that lies clear of the other bands, so no split-off energy is given.", "Spins at the valence edge: the band's two branches lie within 1 meV of each other. Near Z they have no splitting that is linear in k, or one with a coefficient under 0.05 eV Å. The fit gives about 0.041, which is too small to be resolved here.", "Spins at the conduction edge: the band's two branches lie within 1 meV of each other. Near Z they have no splitting that is linear in k, or one with a coefficient under 0.05 eV Å. The fit gives about 0.023, which is too small to be resolved here."]}, "run_times": {"this_property": ["Our DFT code, r²SCAN single point, 2 runs (6 atoms): 6 s (64 k-points) and 11 s (256 k-points) on 4 vCPUs (Intel Xeon).", "Our DFT code, r²SCAN single point with band energies, 2 runs (6 atoms, 64 k-points): 10 s (bands at 13 k-points) and 17 s (bands at 63 k-points) on 4 vCPUs.", "Our DFT code, r²SCAN+SOC single point with band energies (6 atoms, 64 k-points, with a search for the band edges over many further k-points): 8 s on 16 vCPUs (AMD EPYC).", "Together these used 5.1 vCPU-minutes."]}}